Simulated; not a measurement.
{"series": "Ions by the loss of Cl from MCl(CO), in the gas", "what_changes": "the central atom, M", "about": "These values are gathered from the members' own records, and the series may have further members that aren't given here. A pair of members is compared in the methods that have both. The methods disagree on it if two put it in opposite orders, each by more than any stated margin, and it's otherwise too close to tell if one is within that margin. Signs are counted likewise. A percentage is null where the mean size is within the margin. Agreement between methods doesn't show that they're right.", "quantities": [{"quantity": "the threshold at 0 K of dissociative attachment, with the electron on what is lost, in eV", "methods_and_checks": ["A threshold is the least energy that an electron has to bring for the parts at rest, with no barrier or resonance calculated, and a negative one means that the step gives out energy. Single points in PySCF, in a triple-zeta basis with diffuse functions (quadruple zeta for CCSD(T)), on ωB97X-D3(BJ) structures, with a shared spin–orbit shift and, unless the value is vertical, zero-point energy. A member may never have been made. Each ion has the lowest form that any start reached. Other isomers weren't searched for, and may lie lower. Thresholds of attachment aren't checked against measurements."], "members": [{"member": "e⁻ + MoCl(CO) → Mo(CO) + Cl⁻", "ωB97M-V": 1.32, "PBE0-D3(BJ)": 1.23, "r²SCAN-D4": 1.23, "B2GP-PLYP-D3(BJ)": 1.37, "CCSD(T)": 1.3}, {"member": "e⁻ + MnCl(CO) → Mn(CO) + Cl⁻", "note": "Mn(CO) has its CO only loosely held, 4.1 Å from Mn at the nearest, with no true bond. In the reference determinant of CCSD(T), MnCl(CO) is a mixture of spins (⟨S²⟩ is 6.62, against 6.00 for a pure quintet), which makes CCSD(T) and B2GP-PLYP-D3(BJ) less sure.", "ωB97M-V": 0.34, "PBE0-D3(BJ)": 0.96, "r²SCAN-D4": 1.48, "B2GP-PLYP-D3(BJ)": 0.19, "CCSD(T)": 0.31}, {"member": "e⁻ + FeCl(CO) → Fe(CO) + Cl⁻", "note": "The methods disagree on the spin of Fe(CO): in CCSD(T) the triplet, at the anion's structure, is 0.06 eV below the relaxed quintet that is given, in electronic energy. The methods disagree on the spin of Fe(CO): the triplet is lower in ωB97M-V, by up to 0.18 eV. The relaxed Fe(CO) is taken as the quintet in every method. In the reference determinant of B2GP-PLYP-D3(BJ), FeCl(CO) is a mixture of spins (⟨S²⟩ is 4.22, against 3.75 for a pure quartet), which makes B2GP-PLYP-D3(BJ) less sure.", "ωB97M-V": 1.4, "PBE0-D3(BJ)": 1.3, "r²SCAN-D4": 1.29, "B2GP-PLYP-D3(BJ)": 0.89, "CCSD(T)": 1.41}, {"member": "e⁻ + RuCl(CO) → Ru(CO) + Cl⁻", "note": "The doublet of RuCl(CO) lies too close to its quartet to be sure of its spin.", "ωB97M-V": -0.01, "PBE0-D3(BJ)": 0.07, "r²SCAN-D4": 0.04, "B2GP-PLYP-D3(BJ)": -0.06, "CCSD(T)": 0.11}, {"member": "e⁻ + CoCl(CO) → Co(CO) + Cl⁻", "note": "In ωB97M-V, Co(CO) is a mixture of spins (⟨S²⟩ is 0.99, against 0.75 for a pure doublet), and no energy is corrected for that.", "ωB97M-V": 1.14, "PBE0-D3(BJ)": 1.22, "r²SCAN-D4": 1.12, "B2GP-PLYP-D3(BJ)": 1.4, "CCSD(T)": 1.12}, {"member": "e⁻ + RhCl(CO) → Rh(CO) + Cl⁻", "note": "The singlet of RhCl(CO) lies too close to its triplet to be sure of its spin.", "ωB97M-V": -0.3, "PBE0-D3(BJ)": -0.12, "r²SCAN-D4": -0.04, "B2GP-PLYP-D3(BJ)": -0.36, "CCSD(T)": -0.25}, {"member": "e⁻ + IrCl(CO) → Ir(CO) + Cl⁻", "ωB97M-V": -0.08, "PBE0-D3(BJ)": -0.01, "r²SCAN-D4": -0.05, "B2GP-PLYP-D3(BJ)": -0.25, "CCSD(T)": -0.23}, {"member": "e⁻ + PtCl(CO) → Pt(CO) + Cl⁻", "note": "The spin–orbit shift, which is only rough for a transition metal's ions, is 0.31 eV for this value.", "ωB97M-V": -0.27, "PBE0-D3(BJ)": -0.3, "r²SCAN-D4": -0.4, "B2GP-PLYP-D3(BJ)": -0.53, "CCSD(T)": -0.55}, {"member": "e⁻ + CuCl(CO) → Cu(CO) + Cl⁻", "ωB97M-V": 1.48, "PBE0-D3(BJ)": 1.38, "r²SCAN-D4": 1.51, "B2GP-PLYP-D3(BJ)": 1.6, "CCSD(T)": 1.68}, {"member": "e⁻ + AgCl(CO) → Ag(CO) + Cl⁻", "ωB97M-V": 0.69, "PBE0-D3(BJ)": 0.66, "r²SCAN-D4": 0.82, "B2GP-PLYP-D3(BJ)": 0.69, "CCSD(T)": 0.7}, {"member": "e⁻ + AuCl(CO) → Au(CO) + Cl⁻", "ωB97M-V": 1.08, "PBE0-D3(BJ)": 1.09, "r²SCAN-D4": 1.11, "B2GP-PLYP-D3(BJ)": 1.12, "CCSD(T)": 1.08}], "agreement": {"margin": 0.05, "all methods": {"on_each_member's_sign": {"agree": 8, "disagree": 1, "too_close_to_tell": 2}, "on_each_pair's_order": {"agree": 42, "disagree": 8, "too_close_to_tell": 5}}, "PBE0-D3(BJ) against ωB97M-V": {"on_each_member's_sign": {"agree": 9, "disagree": 0, "too_close_to_tell": 2}, "on_each_pair's_order": {"agree": 52, "disagree": 1, "too_close_to_tell": 2}, "mean_difference": 0.0627, "mean_absolute_difference_as_percent_of_the_mean_size": 17.1, "mean_absolute_difference_in_changes_between_members_as_percent_of_their_mean_size": 24.3}, "r²SCAN-D4 against ωB97M-V": {"on_each_member's_sign": {"agree": 8, "disagree": 0, "too_close_to_tell": 3}, "on_each_pair's_order": {"agree": 46, "disagree": 5, "too_close_to_tell": 4}, "mean_difference": 0.12, "mean_absolute_difference_as_percent_of_the_mean_size": 24.9, "mean_absolute_difference_in_changes_between_members_as_percent_of_their_mean_size": 37.8}, "B2GP-PLYP-D3(BJ) against ωB97M-V": {"on_each_member's_sign": {"agree": 10, "disagree": 0, "too_close_to_tell": 1}, "on_each_pair's_order": {"agree": 50, "disagree": 3, "too_close_to_tell": 2}, "mean_difference": -0.0664, "mean_absolute_difference_as_percent_of_the_mean_size": 20.6, "mean_absolute_difference_in_changes_between_members_as_percent_of_their_mean_size": 28.4}, "CCSD(T) against ωB97M-V": {"on_each_member's_sign": {"agree": 10, "disagree": 0, "too_close_to_tell": 1}, "on_each_pair's_order": {"agree": 52, "disagree": 0, "too_close_to_tell": 3}, "mean_difference": -0.01, "mean_absolute_difference_as_percent_of_the_mean_size": 11.0, "mean_absolute_difference_in_changes_between_members_as_percent_of_their_mean_size": 16.7}}}, {"quantity": "the threshold at 0 K of dissociative ionisation, in eV", "methods_and_checks": ["A threshold is the least energy that an electron has to bring for the parts at rest, with no barrier or resonance calculated, and a negative one means that the step gives out energy. Single points in PySCF, in a triple-zeta basis with diffuse functions (quadruple zeta for CCSD(T)), on ωB97X-D3(BJ) structures, with a shared spin–orbit shift and, unless the value is vertical, zero-point energy. A member may never have been made. Each ion has the lowest form that any start reached. Other isomers weren't searched for, and may lie lower. The check that follows covers only the members that are marked as within it. On 16 measured thresholds of dissociative ionisation (of halomethanes, three hydrides and three carbonyls), ωB97M-V is off by a mean of 0.25 eV (2.1%), which passes the limit of 3% that was set beforehand, as do its trends."], "members": [{"member": "e⁻ + MoCl(CO) → Mo(CO)⁺ + Cl + 2 e⁻", "ωB97M-V": 11.03, "PBE0-D3(BJ)": 11.22, "r²SCAN-D4": 11.44, "B2GP-PLYP-D3(BJ)": 11.1, "CCSD(T)": 11.1}, {"member": "e⁻ + MnCl(CO) → Mn(CO)⁺ + Cl + 2 e⁻", "note": "In the reference determinant of CCSD(T), MnCl(CO) is a mixture of spins (⟨S²⟩ is 6.62, against 6.00 for a pure quintet), which makes CCSD(T) and B2GP-PLYP-D3(BJ) less sure.", "ωB97M-V": 11.04, "PBE0-D3(BJ)": 11.08, "r²SCAN-D4": 11.45, "B2GP-PLYP-D3(BJ)": 10.53, "CCSD(T)": 10.77}, {"member": "e⁻ + FeCl(CO) → Fe(CO)⁺ + Cl + 2 e⁻", "note": "In the reference determinant of B2GP-PLYP-D3(BJ), FeCl(CO) is a mixture of spins (⟨S²⟩ is 4.22, against 3.75 for a pure quartet), which makes B2GP-PLYP-D3(BJ) less sure.", "ωB97M-V": 11.28, "PBE0-D3(BJ)": 11.53, "r²SCAN-D4": 11.92, "B2GP-PLYP-D3(BJ)": 11.0, "CCSD(T)": 11.63}, {"member": "e⁻ + RuCl(CO) → Ru(CO)⁺ + Cl + 2 e⁻", "note": "The doublet of RuCl(CO) lies too close to its quartet to be sure of its spin.", "ωB97M-V": 10.97, "PBE0-D3(BJ)": 11.18, "r²SCAN-D4": 11.41, "B2GP-PLYP-D3(BJ)": 11.14, "CCSD(T)": 11.16}, {"member": "e⁻ + CoCl(CO) → Co(CO)⁺ + Cl + 2 e⁻", "ωB97M-V": 11.34, "PBE0-D3(BJ)": 11.53, "r²SCAN-D4": 11.97, "B2GP-PLYP-D3(BJ)": 11.55, "CCSD(T)": 11.59}, {"member": "e⁻ + RhCl(CO) → Rh(CO)⁺ + Cl + 2 e⁻", "note": "The singlet of RhCl(CO) lies too close to its triplet to be sure of its spin.", "ωB97M-V": 10.97, "PBE0-D3(BJ)": 11.2, "r²SCAN-D4": 11.48, "B2GP-PLYP-D3(BJ)": 11.12, "CCSD(T)": 11.14}, {"member": "e⁻ + IrCl(CO) → Ir(CO)⁺ + Cl + 2 e⁻", "ωB97M-V": 11.91, "PBE0-D3(BJ)": 12.07, "r²SCAN-D4": 12.25, "B2GP-PLYP-D3(BJ)": 12.02, "CCSD(T)": 11.97}, {"member": "e⁻ + PtCl(CO) → Pt(CO)⁺ + Cl + 2 e⁻", "ωB97M-V": 12.19, "PBE0-D3(BJ)": 12.38, "r²SCAN-D4": 12.63, "B2GP-PLYP-D3(BJ)": 12.33, "CCSD(T)": 12.27}, {"member": "e⁻ + CuCl(CO) → Cu(CO)⁺ + Cl + 2 e⁻", "ωB97M-V": 11.5, "PBE0-D3(BJ)": 11.65, "r²SCAN-D4": 12.15, "B2GP-PLYP-D3(BJ)": 11.67, "CCSD(T)": 11.67}, {"member": "e⁻ + AgCl(CO) → Ag(CO)⁺ + Cl + 2 e⁻", "ωB97M-V": 10.58, "PBE0-D3(BJ)": 10.77, "r²SCAN-D4": 11.1, "B2GP-PLYP-D3(BJ)": 10.7, "CCSD(T)": 10.72}, {"member": "e⁻ + AuCl(CO) → Au(CO)⁺ + Cl + 2 e⁻", "ωB97M-V": 12.0, "PBE0-D3(BJ)": 12.24, "r²SCAN-D4": 12.58, "B2GP-PLYP-D3(BJ)": 12.2, "CCSD(T)": 12.14}], "agreement": {"margin": 0.05, "all methods": {"on_each_member's_sign": {"agree": 11, "disagree": 0}, "on_each_pair's_order": {"agree": 42, "disagree": 7, "too_close_to_tell": 6}}, "PBE0-D3(BJ) against ωB97M-V": {"on_each_member's_sign": {"agree": 11, "disagree": 0}, "on_each_pair's_order": {"agree": 48, "disagree": 2, "too_close_to_tell": 5}, "mean_difference": 0.185, "mean_absolute_difference_as_percent_of_the_mean_size": 1.6, "mean_absolute_difference_in_changes_between_members_as_percent_of_their_mean_size": 10.2}, "r²SCAN-D4 against ωB97M-V": {"on_each_member's_sign": {"agree": 11, "disagree": 0}, "on_each_pair's_order": {"agree": 47, "disagree": 0, "too_close_to_tell": 8}, "mean_difference": 0.506, "mean_absolute_difference_as_percent_of_the_mean_size": 4.5, "mean_absolute_difference_in_changes_between_members_as_percent_of_their_mean_size": 21.5}, "B2GP-PLYP-D3(BJ) against ωB97M-V": {"on_each_member's_sign": {"agree": 11, "disagree": 0}, "on_each_pair's_order": {"agree": 45, "disagree": 6, "too_close_to_tell": 4}, "mean_difference": 0.05, "mean_absolute_difference_as_percent_of_the_mean_size": 1.7, "mean_absolute_difference_in_changes_between_members_as_percent_of_their_mean_size": 36.8}, "CCSD(T) against ωB97M-V": {"on_each_member's_sign": {"agree": 11, "disagree": 0}, "on_each_pair's_order": {"agree": 46, "disagree": 3, "too_close_to_tell": 6}, "mean_difference": 0.123, "mean_absolute_difference_as_percent_of_the_mean_size": 1.5, "mean_absolute_difference_in_changes_between_members_as_percent_of_their_mean_size": 27.3}}}, {"quantity": "the threshold at 0 K of dissociative attachment, with the electron on what remains, in eV", "methods_and_checks": ["A threshold is the least energy that an electron has to bring for the parts at rest, with no barrier or resonance calculated, and a negative one means that the step gives out energy. Single points in PySCF, in a triple-zeta basis with diffuse functions (quadruple zeta for CCSD(T)), on ωB97X-D3(BJ) structures, with a shared spin–orbit shift and, unless the value is vertical, zero-point energy. A member may never have been made. Each ion has the lowest form that any start reached. Other isomers weren't searched for, and may lie lower. Thresholds of attachment aren't checked against measurements."], "members": [{"member": "e⁻ + MoCl(CO) → Mo(CO)⁻ + Cl", "note": "The methods disagree on the spin of Mo(CO)⁻: the doublet is lower in B2GP-PLYP-D3(BJ), by up to 0.11 eV. The relaxed Mo(CO)⁻ is taken as the quartet in every method. In ωB97M-V, Mo(CO)⁻ is a mixture of spins (⟨S²⟩ is 4.20, against 3.75 for a pure quartet), and no energy is corrected for that.", "ωB97M-V": 4.03, "PBE0-D3(BJ)": 4.01, "r²SCAN-D4": 4.04, "B2GP-PLYP-D3(BJ)": 4.11, "CCSD(T)": 3.79}, {"member": "e⁻ + MnCl(CO) → Mn(CO)⁻ (rearranged) + Cl", "note": "Mn(CO)⁻ has 1 new Mn–C contact at a bonding distance (2.06 Å). So this value isn't comparable with an intact ion's. In the reference determinant of CCSD(T), MnCl(CO) is a mixture of spins (⟨S²⟩ is 6.62, against 6.00 for a pure quintet), which makes CCSD(T) and B2GP-PLYP-D3(BJ) less sure. In ωB97M-V, Mn(CO)⁻ is a mixture of spins (⟨S²⟩ is 6.78, against 6.00 for a pure quintet), and no energy is corrected for that.", "ωB97M-V": 3.77, "PBE0-D3(BJ)": 3.92, "r²SCAN-D4": 4.07, "B2GP-PLYP-D3(BJ)": 3.69, "CCSD(T)": 3.7}, {"member": "e⁻ + FeCl(CO) → Fe(CO)⁻ + Cl", "note": "In the reference determinant of B2GP-PLYP-D3(BJ), FeCl(CO) is a mixture of spins (⟨S²⟩ is 4.22, against 3.75 for a pure quartet), which makes B2GP-PLYP-D3(BJ) less sure. In ωB97M-V, Fe(CO)⁻ is a mixture of spins (⟨S²⟩ is 4.17, against 3.75 for a pure quartet), and no energy is corrected for that.", "ωB97M-V": 4.01, "PBE0-D3(BJ)": 3.98, "r²SCAN-D4": 3.96, "B2GP-PLYP-D3(BJ)": 3.68, "CCSD(T)": 3.73}, {"member": "e⁻ + RuCl(CO) → Ru(CO)⁻ + Cl", "note": "ωB97M-V is 0.36 eV from CCSD(T) for this value, so the main value is unsure. The doublet of RuCl(CO) lies too close to its quartet to be sure of its spin. Its own record has more doubts.", "ωB97M-V": 2.66, "PBE0-D3(BJ)": 2.56, "r²SCAN-D4": 2.41, "B2GP-PLYP-D3(BJ)": 2.38, "CCSD(T)": 2.3}, {"member": "e⁻ + CoCl(CO) → Co(CO)⁻ + Cl", "note": "ωB97M-V is 0.43 eV from CCSD(T) for this value, so the main value is unsure. In ωB97M-V, Co(CO)⁻ is a mixture of spins (⟨S²⟩ is 2.25, against 2.00 for a pure triplet), and no energy is corrected for that.", "ωB97M-V": 4.11, "PBE0-D3(BJ)": 3.93, "r²SCAN-D4": 3.69, "B2GP-PLYP-D3(BJ)": 4.1, "CCSD(T)": 3.68}, {"member": "e⁻ + RhCl(CO) → Rh(CO)⁻ + Cl", "note": "ωB97M-V is 0.61 eV from CCSD(T) for this value, so the main value is unsure. The singlet of RhCl(CO) lies too close to its triplet to be sure of its spin.", "ωB97M-V": 2.43, "PBE0-D3(BJ)": 2.23, "r²SCAN-D4": 2.12, "B2GP-PLYP-D3(BJ)": 1.57, "CCSD(T)": 1.82}, {"member": "e⁻ + IrCl(CO) → Ir(CO)⁻ + Cl", "note": "ωB97M-V is 0.76 eV from CCSD(T) for this value, so the main value is unsure. The spin–orbit shift, which is only rough for a transition metal's ions, is 0.38 eV for this value.", "ωB97M-V": 2.61, "PBE0-D3(BJ)": 2.32, "r²SCAN-D4": 2.25, "B2GP-PLYP-D3(BJ)": 1.78, "CCSD(T)": 1.85}, {"member": "e⁻ + PtCl(CO) → Pt(CO)⁻ + Cl", "note": "ωB97M-V is 0.55 eV from CCSD(T) for this value, so the main value is unsure.", "ωB97M-V": 2.34, "PBE0-D3(BJ)": 2.08, "r²SCAN-D4": 1.9, "B2GP-PLYP-D3(BJ)": 1.78, "CCSD(T)": 1.78}, {"member": "e⁻ + CuCl(CO) → Cu(CO)⁻ (as loosely held pieces) + Cl", "note": "Cu(CO)⁻ has 1 stretched or broken Cu–C bond (3.70 Å). Without the long bond, its pieces are Cu (Hirshfeld charge -0.89) and CO (Hirshfeld charge -0.11). So this value isn't comparable with an intact ion's. The methods disagree on the spin of Cu(CO)⁻: the triplet is lower in r²SCAN-D4, by up to 0.06 eV. The relaxed Cu(CO)⁻ is taken as the singlet in every method.", "ωB97M-V": 4.25, "PBE0-D3(BJ)": 4.25, "r²SCAN-D4": 4.65, "B2GP-PLYP-D3(BJ)": 4.44, "CCSD(T)": 4.33}, {"member": "e⁻ + AgCl(CO) → Ag(CO)⁻ (as loosely held pieces) + Cl", "note": "Ag(CO)⁻ has 1 stretched or broken Ag–C bond (3.68 Å). Without the long bond, its pieces are Ag (Hirshfeld charge -0.89) and CO (Hirshfeld charge -0.11). So this value isn't comparable with an intact ion's.", "ωB97M-V": 3.16, "PBE0-D3(BJ)": 3.07, "r²SCAN-D4": 3.24, "B2GP-PLYP-D3(BJ)": 3.05, "CCSD(T)": 2.9}, {"member": "e⁻ + AuCl(CO) → Au(CO)⁻ + Cl", "note": "ωB97M-V is 0.36 eV from CCSD(T) for this value, so the main value is unsure.", "ωB97M-V": 3.14, "PBE0-D3(BJ)": 3.09, "r²SCAN-D4": 3.18, "B2GP-PLYP-D3(BJ)": 2.96, "CCSD(T)": 2.78}], "agreement": {"margin": 0.05, "all methods": {"on_each_member's_sign": {"agree": 11, "disagree": 0}, "on_each_pair's_order": {"agree": 44, "disagree": 5, "too_close_to_tell": 6}}, "PBE0-D3(BJ) against ωB97M-V": {"on_each_member's_sign": {"agree": 11, "disagree": 0}, "on_each_pair's_order": {"agree": 49, "disagree": 1, "too_close_to_tell": 5}, "mean_difference": -0.0973, "mean_absolute_difference_as_percent_of_the_mean_size": 3.8, "mean_absolute_difference_in_changes_between_members_as_percent_of_their_mean_size": 17.3}, "r²SCAN-D4 against ωB97M-V": {"on_each_member's_sign": {"agree": 11, "disagree": 0}, "on_each_pair's_order": {"agree": 47, "disagree": 4, "too_close_to_tell": 4}, "mean_difference": -0.0909, "mean_absolute_difference_as_percent_of_the_mean_size": 7.3, "mean_absolute_difference_in_changes_between_members_as_percent_of_their_mean_size": 39.2}, "B2GP-PLYP-D3(BJ) against ωB97M-V": {"on_each_member's_sign": {"agree": 11, "disagree": 0}, "on_each_pair's_order": {"agree": 48, "disagree": 1, "too_close_to_tell": 6}, "mean_difference": -0.27, "mean_absolute_difference_as_percent_of_the_mean_size": 9.6, "mean_absolute_difference_in_changes_between_members_as_percent_of_their_mean_size": 47.0}, "CCSD(T) against ωB97M-V": {"on_each_member's_sign": {"agree": 11, "disagree": 0}, "on_each_pair's_order": {"agree": 46, "disagree": 1, "too_close_to_tell": 8}, "mean_difference": -0.35, "mean_absolute_difference_as_percent_of_the_mean_size": 11.0, "mean_absolute_difference_in_changes_between_members_as_percent_of_their_mean_size": 32.4}}}]}